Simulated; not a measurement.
{"formula": "U2N2Se", "space_group": "P-3m1", "property": "altermagnetism and spin splitting", "method": {"name": "r²SCAN", "program": "dft", "known_error": "Its classing of a given order agreed with a second analysis for all 137 antiferromagnets in our tests, so it is as sure as the calculated order and structure."}, "notes": ["These values belong to the calculated collinear order, which may well not be the real one, and another order would have others.", "The values leave out spin–orbit coupling.", "The remaining notes are on the crystal's structure and ground state.", "A partly filled 5f shell has several states in r²SCAN, and a calculation can end in one that is up to 0.1 eV per atom above the lowest, with another gap and another ranking of the magnetic orders. In our tests, r²SCAN's volumes for metals with moments on uranium ran from 4% too small to 7% too large. In our tests against measurement, r²SCAN bound U₂N₃ too strongly, by 0.12 to 0.15 eV per atom, though it had UN's formation energy right.", "The moments on uranium are the spins alone, without the orbital moment, which opposes the spin and is usually as large or larger. The real moments on uranium, and their order, may be quite different, and in many such metals they vanish.", "DFT can miss strong correlation in the 5f bands of uranium, so the real states at the Fermi level may be quite different.", "r²SCAN can give a metal moments that are too large, or that the real one lacks, and can choose the wrong order."], "caution": "The crystal's structure or ground state is in some doubt; see the notes after the results.", "values": {"is_altermagnet": false, "largest_spin_moment_within_a_sphere_μB": 1.55}, "measured": ["Measured: ordered moment 2.3 μB (for U, 4 K, neutron diffraction).", "Measured: ordered moment 2.2 μB (for U, 4.2 K).", "Measured: ordered moment 2.3 μB (for U, at 4 K, by neutron diffraction)."], "structure": {"cell": {"a": 3.841, "c": 7.009}, "sites": [["U", "2d", "1/3", "2/3", 0.2975], ["N", "2d", "1/3", "2/3", 0.6263], ["Se", "1a", 0, 0, 0]], "relaxed_in": "r²SCAN", "starting_structure": "a calculated one from the Materials Project"}, "ground_state": {"method": "r²SCAN", "program": "dft", "energy_above_hull_meV_per_atom": 0, "magnetic_order": "antiferromagnetic"}, "notes_on_the_results": {"notes": ["In the calculated order, spins are parallel out to 3.84 Å, and opposed in all of the U–U pairs at 4.72 Å and in none at 5.27 Å. The real crystal's pattern can be another.", "It isn't an altermagnet, since a translation takes one spin's atoms to the other's, which makes the two spins' bands the same at every k-point. None of the orders that were searched is one.", "The remaining notes are on the crystal's structure and ground state.", "Learned potentials relaxed some other structures of this formula and put them higher, and DFT didn't calculate them, so one may still be lower."]}}